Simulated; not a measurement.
{"formula": "YNiGa3", "space_group": "Pnma", "property": "orbital make-up of the electronic states", "method": {"name": "r²SCAN, with Löwdin's projections of the states", "program": "our DFT code", "known_error": "In our tests on 61 crystals, our DFT code and VASP agreed within 0.05 eV on a centre and 1 point on a share nine times in ten, but another choice of orbitals often changes a share by 10 to 60% of itself, and typically moves a centre by 0.1 eV, or by 0.3 for an early metal's d and 0.7 for a metal's p."}, "notes": ["Our DFT code projects the states on free atoms' orbitals, made orthogonal by Löwdin's method, and our own script averages over energy, so counts and shares are approximate.", "A shell's centre is the mean energy of the middle 80% of its filled states, over all its element's atoms, and its marks are the means around their 10% and 90% points. Its count includes its share of the bonds, so a formally empty shell has one too.", "Energies are from the Fermi level, and states are counted down to −12 eV, or −17 for Y 4d, Ga 4s and Ga 4p. A shell may have gaps between its marks, so its centre is a mean and needn't be a level. Weight in a distant band can pull a mark far out, and the centre too.", "Densities of states are of both spins, and are converged to about 5%, except beside narrow peaks and in dips. Those at the Fermi level are averaged over about 0.1 eV, so beside a steep edge they take in its tail.", "The rest of the states lies in shells that aren't named, such as most elements' outer s, or in no orbital, as between the atoms. Most metals' empty p shells aren't projected on, so their neighbours' counts and shares take in part of that weight.", "The d shell of Y is wide enough to take in part of the neighbours' states, so its weight in the filled states and at the Fermi level can be too high."], "structure": {"cell": {"a": 8.074, "b": 4.059, "c": 10.412}, "sites": [["Y", "4c", 0.1918, 0.25, 0.0153], ["Ni", "4c", 0.0977, 0.25, 0.3532], ["Ga", "4c", 0.0585, 0.25, 0.5853], ["Ga", "4c", 0.3606, 0.25, 0.7197], ["Ga", "4c", 0.3826, 0.25, 0.2987]], "relaxed_in": "r²SCAN", "starting_structure": "a calculated one from the Alexandria database"}, "values": {"filled_shells": {"Y 4d": {"electrons_per_atom": 2.2, "centre_eV": -2.35, "lower_mark_eV": -6.8, "upper_mark_eV": -0.3}, "Ni 3d": {"electrons_per_atom": 8.9, "centre_eV": -2.23, "lower_mark_eV": -3.5, "upper_mark_eV": -1.1}, "Ga 4s": {"electrons_per_atom": 1.1, "centre_eV": -6.58, "lower_mark_eV": -9.8, "upper_mark_eV": -2.6}, "Ga 4p": {"electrons_per_atom": 2.2, "centre_eV": -3.39, "lower_mark_eV": -8.1, "upper_mark_eV": -0.7}}, "states_at_the_fermi_level_per_eV_per_atom": 0.34, "mean_states_per_eV_per_atom_in_ranges_from_the_fermi_level": {"−1.5 to 0 eV": 0.6, "−0.3 to 0 eV": 0.47, "0 to 0.3 eV": 0.31, "0 to 1.5 eV": 0.29}, "shares_at_the_fermi_level_percent": {"Ga 4p": 37, "Y 4d": 32, "Ni 3d": 21, "Ga 4s": 5, "the rest": 4}, "states_at_the_fermi_level_per_eV_per_atom_of_its_element": {"Y 4d": 0.54, "Ni 3d": 0.35, "Ga 4s": 0.03, "Ga 4p": 0.21}}, "ground_state": {"method": "r²SCAN", "program": "our DFT code", "energy_above_hull_meV_per_atom": 15, "magnetic_order": "none"}, "notes_on_the_results": {"notes": ["Within 1.5 eV of the Fermi level the density of states, per eV and atom and averaged over about 0.1 eV, is highest (0.98) at the lower end of that range. Within 1.5 eV of the Fermi level it is lowest (0.26) at +0.65 eV."]}, "run_times": {"this_property": ["Our DFT code, r²SCAN single point with density of states (20 atoms, 180 k-points, 896-point k-mesh for the density of states): 73 s on 16 vCPUs (AMD EPYC)."]}}